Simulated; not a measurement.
{"formula": "Ni5Pt4Cu", "space_group": "C2/m", "property": "magnetic moments under pressure", "method": {"name": "r²SCAN, from cells of slightly less and more volume with the shape and atoms relaxed, at 0 K", "program": "dft", "known_error": "In our tests of r²SCAN on three strongly magnetic metals, the net moment's fall with pressure was within 12% of the measured one in two of them, but three times too small in YFe₂, and in 29 crystals whose d ln m/d ln V was 1 or more, another meta-GGA found no magnetic order in half, and typically differed by a factor of two in the rest."}, "notes": ["The values leave out spin–orbit coupling.", "The remaining notes are on the crystal's structure and ground state.", "r²SCAN can give a metal moments that are too large, or that the real one lacks, and can choose the wrong order."], "structure": {"cell": {"a": 13.409, "b": 3.751, "c": 5.225, "beta": 104.04}, "sites": [["Ni", "2a", 0, 0, 0], ["Ni", "4i", 0.1974, 0, 0.1014], ["Ni", "4i", 0.4022, 0, 0.7003], ["Pt", "4i", 0.2006, 0, 0.6048], ["Pt", "4i", 0.4034, 0, 0.1869], ["Cu", "2c", 0, 0, 0.5]], "relaxed_in": "r²SCAN", "starting_structure": "a calculated one from the Alexandria database"}, "values": {"log_moment_slope_with_log_volume": 1.07, "hydrostatic_bulk_modulus_GPa": 218}, "ground_state": {"method": "r²SCAN", "program": "dft", "energy_above_hull_meV_per_atom": 20, "magnetic_order": "ferromagnetic"}, "notes_on_the_results": {"notes": ["With 2% less and more volume (steps of 0.02 in ln V), and the shape and atoms relaxed, in the same magnetic order, the pressure changes by +4.59 and −4.12 GPa, which is a bulk modulus of 218 GPa. Each 1% of volume changes a by 0.35%, b by 0.30% and c by 0.34%, and the angles too.", "The integral of the spin density's size, which is 0.65 μB per atom, changes by −2.19% when squeezed and by +2.08% when stretched, so d ln m/d ln V is 1.07. The net moment changes by −0.112 and +0.108 μB per formula unit."]}, "run_times": {"this_property": ["r²SCAN relaxation in a fixed cell, 9 runs (10 atoms, 768 k-points, spin-polarised): from 71 s (2 steps) to 2.9 min (4 steps) on 16 vCPUs (Intel Xeon), summing to 16 min."]}}